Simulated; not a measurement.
{"formula": "MnRuIr2", "space_group": "P4/mmm", "property": "electric field gradients and quadrupole couplings", "method": {"name": "r²SCAN", "program": "dft", "known_error": "These runs use the DFT code's usual PAW data, as the ground state did."}, "notes": ["The gradients are for atoms at rest. Vzz is the tensor's principal value of largest size. A coupling is the size of eQVzz/h, for the isotope's tabulated quadrupole moment Q (Stone, IAEA, INDC(NDS)-0833, 2021).", "Spin–orbit coupling is left out, which can move the gradients at and beside Ir. In our tests it moved some heavy elements' by next to nothing, and Bi's in Bi₂Se₃ by over half.", "The remaining notes are on the crystal's structure and ground state.", "r²SCAN can give a metal moments that are too large, or that the real one lacks, and can choose the wrong order."], "caution": "Some of these results are doubtful; see the notes after them.", "structure": {"cell": {"a": 3.822, "c": 3.766}, "sites": [["Mn", "1a", 0, 0, 0], ["Ru", "1c", 0.5, 0.5, 0], ["Ir", "2e", 0, 0.5, 0.5]], "relaxed_in": "r²SCAN", "starting_structure": "a calculated one from the Alexandria database"}, "values": {"sites": {"Mn": {"Vzz_1e21_V_per_m2": -0.48, "asymmetry": 0.0, "isotope": "55Mn", "quadrupole_coupling_size_MHz": 3.86, "highest_NQR_line_MHz": 1.16}, "Ru": {"Vzz_1e21_V_per_m2": null}, "Ir": {"Vzz_1e21_V_per_m2": -7.74, "asymmetry": 0.6, "isotope": "191Ir", "quadrupole_coupling_size_MHz": 153, "highest_NQR_line_MHz": 80.8}}}, "ground_state": {"method": "r²SCAN", "program": "dft", "energy_above_hull_meV_per_atom": 93, "magnetic_order": "antiferromagnetic", "kind_of_order_is_decided_in_this_method": false}, "notes_on_the_results": {"notes": ["In 10²¹ V/m², Vzz comes out as −0.68 (asymmetry 0.00) at Ru. That isn't given as a value, since it changes much with the k-points.", "At Ir, a coarser mesh of k-points changes the gradient by 7%.", "By Löwdin's projections in the DFT code, Ir's d orbitals hold 7.91 electrons, and dxy + dx²−y² − (dxz + dyz)/2 − dz² is +0.05, with z along the axis of Vzz. These counts move charge from anions to cations, so they compare only between sites with like neighbours, and to about 0.03 electron. A positive imbalance makes Vzz more positive, but uneven p orbitals, which aren't counted, often outweigh it.", "The gradient at Ir is less sure than the known error says.", "At Mn, a coarser mesh of k-points may change the gradient by up to a quarter, or by 0.04 × 10²¹ V/m² where it is small.", "The gradients are those of the magnetic state, whose order, uneven filling of the orbitals or slight distortion can give a site a gradient or an asymmetry that the structure's symmetry forbids. Where it makes a site's atoms differ, the largest is given. Vzz runs from −7.74 to +3.84 at Ir. An NQR line leaves out the hyperfine field of that order, which would split it.", "The remaining notes are on the crystal's structure and ground state.", "The magnetic order is undecided, since the lowest states are too close to rank with confidence.", "In its magnetic order, a distortion shifts atoms by up to 0.01 Å, which is averaged out in the structure that is given."]}, "run_times": {"this_property": ["r²SCAN single point with electric field gradients (16 atoms, 864 k-points, spin-polarised): 2.8 min on 16 vCPUs (Intel Xeon).", "r²SCAN single point with electric field gradients on a coarser k-mesh as a check (16 atoms, 392 k-points, spin-polarised): 2.9 min on 4 vCPUs (Intel Xeon).", "r²SCAN single point (16 atoms, 972 k-points, spin-polarised): 97 s on 16 vCPUs (Intel Xeon).", "Together these used 83 vCPU-minutes."]}}